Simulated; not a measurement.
{"formula": "Ca2TiRh5Si2", "space_group": "P4/mbm", "property": "Bader charges", "method": {"name": "r²SCAN, with Bader's analysis of the density", "program": "our DFT code", "known_error": "In our tests on over 100 crystals, our DFT code's and VASP's mean charges of an element differed by 0.01 e in the median, and by about 0.3 e at most, in perchlorates, where our DFT code's match a calculation with all the electrons."}, "notes": ["Sites are numbered by element in the order of the structure's list, and are given only where an element's atoms differ by 0.05 e or more.", "A Bader charge is not an oxidation state: in a salt it's usually smaller, and in an alloy it also counts how the atoms share the space.", "Our own script averages the atoms' charges, and gives any maximum of the density on a bond between two like atoms of a non-metal or metalloid to those atoms.", "Electrons between the atoms, as in an electride, count as an atom's unless the density has a maximum there."], "structure": {"cell": {"a": 9.933, "c": 3.245}, "sites": [["Ca", "4g", 0.1734, 0.6734, 0], ["Ti", "2a", 0, 0, 0], ["Rh", "2c", 0, 0.5, 0.5], ["Rh", "8j", 0.0678, 0.2089, 0.5], ["Si", "4g", 0.3743, 0.8743, 0]], "relaxed_in": "r²SCAN", "starting_structure": "a calculated one from the Alexandria database"}, "values": {"mean_charges_e": {"Ca": 1.34, "Ti": 1.46, "Rh": -1.1, "Si": 0.69}, "charges_of_unlike_sites_e": {"Rh1": -1.01, "Rh2": -1.13}, "mean_basin_volumes_Å3": {"Ca": 11.9, "Ti": 10.6, "Rh": 20.8, "Si": 10.8}}, "ground_state": {"method": "r²SCAN", "program": "our DFT code", "energy_above_hull_meV_per_atom": 61, "magnetic_order": "none"}, "run_times": {"this_property": ["Our DFT code, r²SCAN single point with Bader charges (20 atoms, 288 k-points): 18 s on 16 vCPUs (AMD EPYC)."]}}